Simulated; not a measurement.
{"formula": "SrMgNiF6", "space_group": "P-31c", "property": "electronic permittivity and Born charges", "method": {"name": "HSE06 perturbation theory, with the ions held, on the structure from r²SCAN+U (U = 2.4 eV on Ni), in its magnetic order", "program": "dft", "known_error": "In our tests of HSE06 on 15 magnetic insulators, beside four in which it gave no value or didn't finish, the electronic permittivity was typically 6% from the measured one, and no crystal's mean error was much over 10%, except in two compounds of Eu, whose values were 20 and 51% too high."}, "notes": ["The indices and the reflectance, at normal incidence, hold well below the gap and above the vibrations, and the polarisability is by Clausius and Mossotti's relation. A single permittivity is a mean over directions, and the single index and the reflectance follow from the mean electronic permittivity. The principal indices are listed lowest first, and the birefringence is their spread.", "Tensors have x along a and y in the plane of a and b, and a Born tensor is that of the atom at its site's listed position, with a row for each direction of the field.", "The structure's stability wasn't tested in HSE06.", "The remaining notes are on the crystal's structure and ground state.", "In our tests on five chlorides and bromides, the gap in r²SCAN with a U was up to 1.5 eV too narrow. We have tested no fluoride, whose gap may be several eV too narrow.", "r²SCAN+U can choose the wrong magnetic order, or give one to a crystal that really has none."], "caution": "The crystal's structure or ground state is in some doubt; see the notes after the results.", "structure": {"cell": {"a": 5.235, "c": 10.438}, "sites": [["Sr", "2b", 0, 0, 0], ["Mg", "2c", "1/3", "2/3", 0.25], ["Ni", "2d", "2/3", "1/3", 0.25], ["F", "12i", 0.0034, 0.3673, 0.1447]], "relaxed_in": "r²SCAN+U (U = 2.4 eV on Ni)", "starting_structure": "a calculated one from the Alexandria database"}, "values": {"electronic_permittivity": 2.04, "refractive_index": 1.43, "principal_refractive_indices": [1.422, 1.432, 1.432], "birefringence": 0.01, "reflectance_below_the_gap": 0.031, "electronic_polarisability_Å3_per_formula_unit": 7.62, "electronic_permittivity_tensor": [[2.05, 0, 0], [0, 2.05, 0], [0, 0, 2.02]], "born_charges_e": [{"site": "Sr", "mean": 2.45, "tensor": [[2.35, -0.06, 0], [0.06, 2.35, 0], [0, 0, 2.66]]}, {"site": "Mg", "mean": 1.99, "tensor": [[2.11, 0, 0], [0, 2.11, 0], [0, 0, 1.74]]}, {"site": "Ni", "mean": 2.0, "tensor": [[2.09, 0, 0], [0, 2.09, 0], [0, 0, 1.82]]}, {"site": "F", "mean": -1.07, "tensor": [[-1.19, 0, 0.26], [0, -1.0, -0.21], [0.25, -0.22, -1.04]]}]}, "ground_state": {"method": "r²SCAN+U", "program": "dft", "energy_above_hull_meV_per_atom": 18, "magnetic_order": "ferromagnetic", "kind_of_order_is_decided_in_this_method": false}, "notes_on_the_results": {"notes": ["The remaining notes are on the crystal's structure and ground state.", "The magnetic order is undecided, since the lowest states are too close to rank with confidence."]}, "run_times": {"this_property": ["HSE06 single point (18 atoms, 12 k-points, spin-polarised): 16 s on 16 vCPUs (AMD EPYC).", "HSE06 DFPT permittivity and Born charges with their ground state (18 atoms, 12 k-points, further k-points of its own for the field's response, spin-polarised): 3.3 min on 16 vCPUs (AMD EPYC).", "Together these used 57 vCPU-minutes."]}}